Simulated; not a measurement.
{"formula": "Ti3PdZn2", "space_group": "P4mm", "property": "plasma frequency and Fermi velocity", "method": {"name": "r²SCAN", "program": "The DFT code and BoltzTraP2 26.3.1", "known_error": "In our tests on 28 metals, its plasma frequencies missed the measured ones by 13% in the median and were mostly too high, most of all in the magnets Fe and FeSn, at 1.7 and 2.6 times the measured."}, "notes": ["BoltzTraP2 interpolated the bands from 484 irreducible k-points. The sums over the Fermi surface are at 300 K, without spin–orbit coupling. The plasma frequency is Drude's, unscreened. All electrons are taken to have one mean free path λ, which isn't calculated. Correlations that make electrons heavier are left out.", "These are the figures of the magnetic order that is given, and can change much with that order."], "caution": "The crystal's structure or ground state is in some doubt; see the notes after the results.", "values": {"plasma_frequency_eV": 2.59, "rms_fermi_velocity_1e5_m_per_s": 2.74, "resistivity_times_mean_free_path_1e-16_ohm_m2": 21.3, "lowest_plasma_frequency_eV": 0.96, "highest_plasma_frequency_eV": 3.1, "resistivity_times_mean_free_path_along_best_axis_1e-16_ohm_m2": 15.1, "resistivity_times_mean_free_path_along_worst_axis_1e-16_ohm_m2": 111, "spin_polarisation_of_current_percent": -19}, "structure": {"cell": {"a": 3.194, "c": 9.078}, "sites": [["Ti", "1a", 0, 0, 0], ["Ti", "1a", 0, 0, 0.339], ["Ti", "1b", 0.5, 0.5, 0.522], ["Pd", "1b", 0.5, 0.5, 0.8437], ["Zn", "1a", 0, 0, 0.6875], ["Zn", "1b", 0.5, 0.5, 0.1697]], "relaxed_in": "r²SCAN", "starting_structure": "a calculated one from the Open Quantum Materials Database"}, "ground_state": {"method": "r²SCAN", "program": "dft", "energy_above_hull_meV_per_atom": 24, "magnetic_order": "ferromagnetic", "kind_of_order_is_decided_in_this_method": false}, "notes_on_the_results": {"notes": ["The plasma frequency is 3.10 eV in the ab plane and 0.96 along c, with a root mean square of 2.59.", "The resistivity times λ is 15.1 × 10⁻¹⁶ Ω m² in the ab plane and 111 along c, with a harmonic mean of 21.3.", "The mean plasma frequency is 1.65 eV for the majority spin and 2.00 eV for the minority spin, which add in squares. In these sums the two spins have 0.25 and 0.27 states per eV and atom, with root-mean-square velocities of 2.52 and 2.93 × 10⁵ m/s. With one relaxation time, the current's spin polarisation is 19%, in favour of the minority spin.", "The remaining notes are on the crystal's structure and ground state.", "The magnetic order is undecided, since the lowest states are too close to rank with confidence. DFT often gives a metal weak moments that the real one lacks, so this one's may not be real."]}, "run_times": {"this_property": ["r²SCAN single point with band energies (6 atoms, 968 k-points, bands at 90 k-points, spin-polarised): 25 s on 4 vCPUs (AMD EPYC).", "r²SCAN single point with band energies, 4 runs (6 atoms, 968 k-points, spin-polarised): from 15 s (bands at 216 k-points) to 24 s (bands at 320 k-points) on 16 vCPUs (AMD EPYC), summing to 81 s.", "BoltzTraP2, band interpolation and Boltzmann transport, 3 runs (6 atoms, 10 bands): from 5 s (90 irreducible k-points) to 6 s (484 irreducible k-points) on 4 vCPUs (AMD EPYC), summing to 16 s.", "Together these used 24 vCPU-minutes."]}}